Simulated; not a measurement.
{"formula": "MgRuGa5", "space_group": "P4/mmm", "property": "orbital make-up of the electronic states", "method": {"name": "r²SCAN, with Löwdin's projections of the states", "program": "our DFT code", "known_error": "In our tests on 61 crystals, our DFT code and VASP agreed within 0.05 eV on a centre and 1 point on a share nine times in ten, but another choice of orbitals often changes a share by 10 to 60% of itself, and typically moves a centre by 0.1 eV, or by 0.3 for an early metal's d and 0.7 for a metal's p."}, "notes": ["Our DFT code projects the states on free atoms' orbitals, made orthogonal by Löwdin's method, and our own script averages over energy, so counts and shares are approximate.", "A shell's centre is the mean energy of the middle 80% of its filled states, over all its element's atoms, and its marks are the means around their 10% and 90% points. Its count includes its share of the bonds, so a formally empty shell has one too.", "Energies are from the Fermi level, and states are counted down to −12 eV, or −17 for Ga 4s and Ga 4p. A shell may have gaps between its marks, so its centre is a mean and needn't be a level. Weight in a distant band can pull a mark far out, and the centre too.", "Densities of states are of both spins, and are converged to about 5%, except beside narrow peaks and in dips. Those at the Fermi level are averaged over about 0.1 eV, so beside a steep edge they take in its tail.", "The rest of the states lies in shells that aren't named, such as most elements' outer s, or in no orbital, as between the atoms. Most metals' empty p shells aren't projected on, so their neighbours' counts and shares take in part of that weight."], "values": {"filled_shells": {"Ru 4d": {"electrons_per_atom": 7.6, "centre_eV": -2.3, "lower_mark_eV": -4.7, "upper_mark_eV": -0.7}, "Ga 4s": {"electrons_per_atom": 1.1, "centre_eV": -6.42, "lower_mark_eV": -9.9, "upper_mark_eV": -2.0}, "Ga 4p": {"electrons_per_atom": 2.1, "centre_eV": -3.78, "lower_mark_eV": -8.5, "upper_mark_eV": -0.6}}, "states_at_the_fermi_level_per_eV_per_atom": 0.28, "mean_states_per_eV_per_atom_in_ranges_from_the_fermi_level": {"−1.5 to 0 eV": 0.47, "−0.3 to 0 eV": 0.39, "0 to 0.3 eV": 0.25, "0 to 1.5 eV": 0.31}, "shares_at_the_fermi_level_percent": {"Ga 4p": 58, "Ru 4d": 24, "Ga 4s": 13, "the rest": 5}, "states_at_the_fermi_level_per_eV_per_atom_of_its_element": {"Ru 4d": 0.47, "Ga 4s": 0.05, "Ga 4p": 0.23}}, "structure": {"cell": {"a": 4.487, "c": 5.854}, "sites": [["Mg", "1a", 0, 0, 0], ["Ru", "1b", 0, 0, 0.5], ["Ga", "1c", 0.5, 0.5, 0], ["Ga", "4i", 0, 0.5, 0.2839]], "relaxed_in": "r²SCAN", "starting_structure": "a calculated one from the Alexandria database"}, "ground_state": {"method": "r²SCAN", "program": "our DFT code", "energy_above_hull_meV_per_atom": 108, "magnetic_order": "none"}, "notes_on_the_results": {"notes": ["Within 1.5 eV of the Fermi level the density of states, per eV and atom and averaged over about 0.1 eV, is highest (0.58) at the lower end of that range. Within 1.5 eV of the Fermi level it is lowest (0.19) at +0.40 eV."]}, "run_times": {"this_property": ["Our DFT code, r²SCAN single point with density of states (7 atoms, 384 k-points, 2,475-point k-mesh for the density of states): 36 s on 4 vCPUs (Intel Xeon)."]}}